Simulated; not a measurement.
{"formula": "CdCN2", "space_group": "R-3m", "property": "point defect", "of": {"defect": "Li on Cd's site"}, "method": {"name": "DD-RSH-CAM supercell at one k-point, with the atoms held where r²SCAN left them after a search in PBEsol, and corrected for its size", "program": "VASP 6.6.1, with our DFT code for the band gap and the permittivities, and pydefect 0.10.1 for the correction", "known_error": "Four deep acceptors' levels were 0.4 to 1.2 eV deeper than measured."}, "notes": ["Charges from +1 to −1 were calculated, in a supercell of 64 atoms whose images lie 9.5 Å apart. There, at one mean-value k-point, away from Γ, VASP relaxed five defect structures with PBEsol, and then, with r²SCAN, the best at each charge that the defect held. A relaxation stops, often at its first step in the second functional, once it is predicted to gain under 4 meV more in the first or 8 meV in the second, and that gain is counted. One that runs out of steps may have up to 50 meV left. The size correction (after Kumagai and Oba) uses a static permittivity of 8.1 to 16.9 by axis.", "Only the nearest neighbours are listed, so longer bonds may be left out.", "A shallow level's depth isn't the hybrid's own, since the model takes its mass and permittivity from the study in r²SCAN.", "The remaining notes are on the crystal's structure and ground state.", "The gap in r²SCAN is typically 20 to 30% too narrow, by our tests."], "caution": "Some of these results are doubtful; see the notes after them.", "values": {"host_band_gap_eV": 4.57, "stable_charges": [0, -1], "transition_levels": [{"charges": "0/-1", "above_valence_band_eV": 0.09, "below_conduction_band_eV": 4.48, "kind": "shallow acceptor"}]}, "structure": {"cell": {"a": 3.547, "c": 14.549}, "sites": [["Cd", "3a", 0, 0, 0], ["C", "3b", 0, 0, 0.5], ["N", "6c", 0, 0, 0.4156]], "relaxed_in": "r²SCAN", "starting_structure": "a measured one from the Crystallography Open Database"}, "ground_state": {"method": "r²SCAN", "program": "our DFT code", "energy_above_hull_meV_per_atom": 0, "magnetic_order": "none"}, "notes_on_the_results": {"notes": ["VASP then ran DD-RSH-CAM on two of the defect's structures and on the perfect cell, with the atoms held. Those are the states that were stable in r²SCAN or might become so, and the hybrid hasn't tested any other charge. The valence-band top is the perfect cell's highest level, moved by r²SCAN's step from its k-point to the true top, and the gap of 4.6 eV is DD-RSH-CAM's by our DFT code. DD-RSH-CAM's share of exact exchange falls from 100% at short range to 24% at long range, which is the inverse of the crystal's electronic permittivity, and is half way between at 0.3 Å.", "As the Fermi level rises through the gap, the defect's charge goes from 0 to −1. (0/−1) is shallow: no deeper state of its hole was found, and a hydrogen-like model with a calculated band mass of 0.71 free-electron masses binds it by roughly 0.09 eV. No positive state was found to be stable in the gap.", "Counting from the valence-band top, the study from r²SCAN's energies, in HSE06's gap of 3.6 eV, has (0/−1) shallow, about 0.09 eV from the valence-band top by a hydrogen-like model.", "At a charge of −1, it has 6 N at 2.33 to 2.42 Å, where Cd had 6 N at 2.37 Å.", "In DD-RSH-CAM some of the charge is in a band at a charge of 0, so that state is left out.", "These further numbers aren't settled. A state at a charge of 0 isn't counted, since some of the charge is in a band. If it is counted, then by DD-RSH-CAM's own states, at 0 and −1, (0/−1) lies 0.61 eV above the valence-band top. The energy of so spread a hole depends on the cell. At its one k-point, the perfect crystal's highest filled level lies 0.04 eV below the valence-band top, and the hole gains up to 0.45 eV by exchange with itself."]}, "run_times": {"this_property": ["Our DFT code, r²SCAN DFPT permittivity and Born charges with their ground state (4 atoms, 320 k-points, further k-points of its own for the field's response): 9 s on 4 vCPUs (AMD EPYC).", "Our DFT code, RPA@r²SCAN dielectric matrix at one q-point with its ground state (4 atoms, 16 k-points, 474 empty bands, 150 eV screening cutoff): 4 s on 4 vCPUs (AMD EPYC).", "Our DFT code, DD-RSH-CAM single point (4 atoms, 196 k-points): 7 s on 16 vCPUs (AMD EPYC).", "Our DFT code, DD-RSH-CAM's screened stand-in single point with band energies (4 atoms, 196 k-points, bands at 2 k-points): 15 s on 16 vCPUs (AMD EPYC).", "Our DFT code, r²SCAN single point (4 atoms, 196 k-points): 4 s on 4 vCPUs (AMD EPYC).", "Our DFT code, HSE06 single point with band energies (4 atoms, 196 k-points, bands at 2 k-points): 13 s on 16 vCPUs (AMD EPYC).", "Our DFT code, r²SCAN single point with band energies (4 atoms, 320 k-points, bands at 4 k-points): 4 s on 4 vCPUs (AMD EPYC).", "Our DFT code, r²SCAN DFPT Γ-point phonons, permittivity and Born charges with their ground state (4 atoms, 320 k-points, further k-points of its own for the field's response): 14 s on 4 vCPUs (AMD EPYC).", "pydefect, finite-size charge corrections, 5 runs: 2 to 3 s each on 4 vCPUs, summing to 13 s.", "Its runs, timed or not, include those on the perfect crystal, and the semilocal search for the defect's structures."]}}